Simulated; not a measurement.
{"material": "amorphous SiO₂/largely crystalline HfO₂ with an oxide layer of 50% B and 50% Ca, at 10.9×10¹⁴ cations/cm²", "family": "thinner and thicker dipole layers between amorphous silica and largely crystalline hafnia", "design": {"dopant": "B", "codopant": "Ca", "share": 50, "cations": 12}, "added_cations_1e14_per_cm2": {"B": 5.44, "Ca": 5.44}, "method": "Learned potentials made this structure. NEP89 quenched the two films, and PET-MAD relaxed them, and then, with every mass set to 25 u, melted the middle of the stack at 5000 K, held it at 3200 K for 4.5 ps, cooled it to 1400 K in 9 ps and then to 100 K, and relaxed it. r²SCAN at 500 eV (PAW, Γ point, dipole correction) then relaxed it for up to 12 steps, towards 0.12 eV/Å. Atoms tagged 0 stayed where the potentials put them, and those tagged 2 moved as one body. The undoped stacks' and crystalline oxides' values were calculated beforehand in the DFT code, with the same PAW files. A threshold shift is the vacuum step of a blank, which is the same stack with a layer of HfO₂, less this stack's. The blank's layer has as many cations as this one. What HSE06 adds to the blank is taken from a blank with eight. No cell was tested for whether bonds still join the silica to the hafnia.", "check_against_measurements": "At this dose the method failed its check. With La, Al and Y, mean shifts from the blank were 0.37 V off, where predicting no shift gives 0.29, though the three came out in the measured order. From the stack with no layer, which wasn't the check's zero, they were 0.20 V off. The measured values were interpolated or scaled from other doses, and the other elements and quantities are unchecked at this one. No measured shift was compared for B. No measured shift was compared for Ca.", "limits": "There is no silicon channel, gate metal or fixed charge, and the layer was put at the interface by hand. The potentials have no explicit long-range electrostatics. PET-MAD's energies favour large dipoles more than r²SCAN's do, so it probably exaggerates differences between layers. The slab's free faces can set its gap. The melt's height is fixed by an assumed volume for each oxide, which the added thickness mostly repeats.", "note": "This is one small glass. Its step scatters from glass to glass by 0.6 to 1.2 V, depending on the layer, so only the mean of many is a prediction. A state's shares are as the DFT code divides it among the atoms, and another division would give other shares.", "zero_of_the_shifts": "The blank only adds HfO₂ to HfO₂, which should shift nothing, yet its vacuum step lies 0.41 ± 0.05 V from that of the stack with no layer, for an unknown cause. So the zero of these shifts is unsure by about that much, and those from the blank were mostly more negative than the measured ones.", "threshold_shift_of_all_cells_V": {"mean": -0.853, "standard_error": 0.074, "cells": 128, "mean_from_the_stack_with_no_layer": -0.443}, "r2SCAN": {"vacuum_step_hafnia_less_silica_eV": -1.076, "slab_gap_eV": 4.201, "highest_filled_state_shares": {"O": 0.94, "Si": 0.01, "Hf": 0.01, "B": 0.01, "Ca": 0.03}, "lowest_empty_state_shares": {"O": 0.4, "Si": 0.0, "Hf": 0.6, "B": 0.0, "Ca": 0.0}, "threshold_shift_V": -0.008, "largest_force_left_eV_per_angstrom": 0.627, "dopants": {"B": {"effective_coordination_number": 2.96, "oxygen_bond_angstrom": 1.373, "share_of_its_oxygens_on_Si": 0.24, "share_of_its_oxygens_on_Hf": 0.65}, "Ca": {"effective_coordination_number": 5.35, "oxygen_bond_angstrom": 2.387, "share_of_its_oxygens_on_Si": 0.38, "share_of_its_oxygens_on_Hf": 0.66}}, "Si_O_Si_bridges": 43, "oxygens_on_one_Si": 10, "O_O_bonds": 0}, "structure_from_the_learned_potentials": {"cell_angstrom": [10.5, 10.5, 30.0], "elements": "O O O Si O O Si O O Si Si Si O O Si Si O Si O Si O Si Si Si O O Si O Si O O O Si Si O O Si O O Si O O Si O O O O O O O O O O Si O Si Si O O Si O O O O O O O O Si O O O O O O O Hf Hf Hf Hf Hf Hf O Hf O Hf O O O O Hf O Hf O O O Hf O O Hf O O O O O O Hf Hf O O O O Hf Hf O O O O O O O O O O Hf O O O O O Hf Hf Hf Hf O Hf O Hf O O O O O Hf O O O B O O Ca B B Ca O O Ca B O O O O O Ca Ca O O B O Ca B", "tags": "100100001000001110111101111100100010100001000010111100110001100001110101211222212111111212221122221122111111212121212111212221212211222212121221111111111111111111111111111", "positions_angstrom": [[1.306, 8.937, 12.004], [1.394, 6.51, 7.659], [8.62, 4.161, 5.401], [0.656, 7.502, 11.539], [8.257, 10.079, 8.941], [5.277, 7.773, 5.873], [3.845, 8.242, 6.441], [9.301, 0.424, 6.839], [3.738, 8.31, 11.866], [4.896, 7.31, 9.152], [1.675, 0.043, 9.027], [8.517, 4.153, 8.529], [9.757, 8.275, 7.573], [2.667, 0.768, 7.99], [7.114, 9.429, 10.149], [6.609, 1.829, 11.246], [5.378, 2.123, 12.247], [6.628, 7.547, 6.727], [4.151, 6.346, 10.183], [2.768, 9.636, 11.745], [4.021, 2.067, 10.154], [5.81, 5.155, 13.349], [4.367, 3.67, 6.444], [10.062, 5.574, 16.274], [7.883, 8.434, 11.183], [9.761, 4.162, 12.315], [8.344, 4.165, 11.628], [9.839, 7.377, 12.482], [2.022, 5.938, 6.276], [6.277, 7.185, 8.294], [5.635, 8.701, 9.897], [3.202, 4.806, 6.31], [3.911, 0.792, 6.979], [8.727, 9.536, 7.49], [6.488, 2.579, 9.797], [3.847, 7.892, 8.045], [8.618, 8.526, 12.659], [3.892, 2.138, 6.021], [4.679, 3.568, 8.033], [0.535, 7.675, 8.379], [0.061, 2.708, 6.57], [7.95, 2.526, 11.849], [7.195, 4.681, 6.072], [7.486, 8.92, 6.659], [1.434, 8.998, 8.623], [0.747, 5.16, 5.559], [7.038, 4.927, 12.331], [3.81, 9.864, 6.198], [0.259, 7.259, 9.967], [6.764, 0.263, 10.997], [1.06, 5.906, 15.575], [3.468, 0.384, 12.494], [7.202, 4.192, 7.609], [10.064, 4.243, 6.221], [5.372, 3.89, 14.251], [3.556, 6.702, 11.684], [5.148, 2.332, 8.962], [7.341, 6.294, 6.01], [0.371, 0.977, 8.826], [3.779, 1.925, 11.814], [2.441, 10.447, 10.395], [2.702, 7.331, 5.687], [9.688, 4.899, 7.672], [8.979, 2.593, 8.646], [5.714, 4.137, 5.594], [1.925, 6.402, 11.873], [2.697, 2.926, 12.392], [8.335, 4.665, 10.06], [9.943, 1.676, 7.694], [4.444, 5.776, 12.667], [5.21, 1.019, 7.975], [8.874, 4.973, 15.417], [10.016, 0.881, 24.599], [9.947, 1.931, 20.664], [10.126, 4.448, 20.843], [1.267, 3.274, 22.583], [3.02, 4.691, 23.064], [1.267, 2.029, 24.171], [8.273, 7.273, 24.174], [3.135, 5.644, 19.238], [6.519, 4.692, 23.063], [8.284, 3.13, 20.31], [3.754, 1.545, 17.564], [8.282, 8.656, 20.436], [7.573, 8.035, 13.893], [2.878, 0.256, 18.99], [8.103, 5.127, 19.303], [8.278, 8.523, 22.591], [9.755, 9.57, 16.006], [1.269, 5.802, 22.784], [10.02, 9.938, 23.077], [1.271, 8.523, 22.591], [1.374, 2.99, 20.51], [8.459, 9.76, 18.759], [10.023, 8.57, 24.553], [3.018, 8.572, 24.547], [8.268, 2.026, 24.169], [3.017, 3.324, 24.539], [2.727, 9.674, 17.181], [10.264, 5.64, 19.12], [10.018, 3.322, 24.544], [4.768, 0.553, 22.78], [1.312, 1.673, 18.943], [8.687, 2.359, 18.448], [6.489, 9.472, 20.976], [3.15, 7.11, 20.673], [4.823, 8.314, 20.415], [4.347, 8.628, 17.033], [4.77, 5.806, 22.776], [4.534, 7.049, 18.396], [6.516, 3.323, 24.535], [3.28, 1.864, 20.39], [3.017, 9.94, 23.073], [8.957, 2.999, 16.308], [3.023, 6.129, 24.592], [9.974, 9.742, 20.965], [8.271, 0.55, 22.785], [9.856, 7.252, 20.314], [3.07, 4.415, 20.975], [2.977, 9.631, 20.842], [3.018, 0.883, 24.595], [9.748, 6.76, 17.324], [1.266, 0.551, 22.786], [4.766, 3.28, 22.58], [6.518, 9.941, 23.072], [4.69, 4.325, 18.871], [6.52, 6.13, 24.591], [1.029, 9.644, 19.013], [8.274, 3.274, 22.582], [8.271, 5.803, 22.78], [9.958, 0.67, 19.074], [4.838, 3.101, 20.455], [4.767, 2.029, 24.165], [4.772, 7.276, 24.17], [10.019, 6.128, 24.596], [10.02, 4.689, 23.068], [6.198, 8.007, 15.935], [1.27, 7.274, 24.175], [6.562, 2.16, 20.358], [6.521, 8.572, 24.544], [1.432, 6.895, 18.862], [4.77, 8.528, 22.588], [6.516, 0.883, 24.593], [1.253, 8.276, 20.475], [6.152, 6.206, 14.549], [4.819, 2.09, 15.56], [9.127, 9.984, 12.954], [9.688, 0.394, 16.086], [10.399, 1.149, 16.994], [2.975, 7.297, 16.021], [0.884, 8.415, 16.968], [2.39, 6.078, 16.147], [7.124, 5.681, 20.118], [9.556, 1.555, 13.291], [8.602, 1.084, 15.488], [6.536, 4.714, 20.931], [7.493, 9.759, 16.559], [5.762, 3.018, 15.257], [5.275, 10.457, 16.481], [4.655, 9.566, 18.887], [6.856, 3.265, 16.036], [6.797, 7.014, 20.164], [0.073, 2.892, 15.006], [1.714, 2.896, 16.969], [5.411, 5.285, 16.888], [2.979, 5.045, 16.809], [1.499, 4.364, 19.054], [6.677, 7.461, 14.752], [10.261, 4.314, 17.361], [1.172, 4.258, 13.339], [4.638, 1.169, 16.587]]}, "structure_after_r2SCAN": {"cell_angstrom": [10.5, 10.5, 30.0], "elements": "O O O Si O O Si O O Si Si Si O O Si Si O Si O Si O Si Si Si O O Si O Si O O O Si Si O O Si O O Si O O Si O O O O O O O O O O Si O Si Si O O Si O O O O O O O O Si O O O O O O O Hf Hf Hf Hf Hf Hf O Hf O Hf O O O O Hf O Hf O O O Hf O O Hf O O O O O O Hf Hf O O O O Hf Hf O O O O O O O O O O Hf O O O O O Hf Hf Hf Hf O Hf O Hf O O O O O Hf O O O B O O Ca B B Ca O O Ca B O O O O O Ca Ca O O B O Ca B", "tags": "100100001000001110111101111100100010100001000010111100110001100001110101211222212111111212221122221122111111212121212111212221212211222212121221111111111111111111111111111", "positions_angstrom": [[1.457, 8.985, 11.999], [1.394, 6.51, 7.659], [8.62, 4.161, 5.401], [0.782, 7.592, 11.496], [8.257, 10.079, 8.941], [5.277, 7.773, 5.873], [3.845, 8.242, 6.441], [9.301, 0.424, 6.839], [3.867, 8.392, 11.858], [4.896, 7.31, 9.152], [1.675, 0.043, 9.027], [8.517, 4.153, 8.529], [9.757, 8.275, 7.573], [2.667, 0.768, 7.99], [7.102, 9.479, 10.136], [6.662, 1.889, 11.231], [5.446, 2.277, 12.229], [6.628, 7.547, 6.727], [4.199, 6.357, 10.209], [2.888, 9.714, 11.726], [4.041, 2.084, 10.152], [6.033, 5.484, 13.223], [4.367, 3.67, 6.444], [10.941, 6.041, 15.914], [7.887, 8.487, 11.166], [9.862, 4.155, 12.246], [8.435, 4.182, 11.569], [9.958, 7.528, 12.41], [2.022, 5.938, 6.276], [6.277, 7.185, 8.294], [5.638, 8.725, 9.875], [3.202, 4.806, 6.31], [3.911, 0.792, 6.979], [8.727, 9.536, 7.49], [6.505, 2.609, 9.767], [3.847, 7.892, 8.045], [8.899, 8.832, 12.424], [3.892, 2.138, 6.021], [4.679, 3.568, 8.033], [0.535, 7.675, 8.379], [0.061, 2.708, 6.57], [8.026, 2.568, 11.796], [7.195, 4.681, 6.072], [7.486, 8.92, 6.659], [1.434, 8.998, 8.623], [0.747, 5.16, 5.559], [7.134, 4.994, 12.178], [3.81, 9.864, 6.198], [0.319, 7.261, 9.964], [6.725, 0.312, 10.982], [1.951, 6.204, 15.183], [3.563, 0.475, 12.466], [7.202, 4.192, 7.609], [10.064, 4.243, 6.221], [5.834, 4.434, 14.445], [3.656, 6.792, 11.698], [5.148, 2.332, 8.962], [7.341, 6.294, 6.01], [0.371, 0.977, 8.826], [3.858, 2.021, 11.807], [2.49, 10.478, 10.371], [2.702, 7.331, 5.687], [9.688, 4.899, 7.672], [8.979, 2.593, 8.646], [5.714, 4.137, 5.594], [2.029, 6.491, 11.839], [2.767, 3.018, 12.357], [8.417, 4.716, 10.026], [9.943, 1.676, 7.694], [4.518, 5.861, 12.699], [5.21, 1.019, 7.975], [9.838, 5.426, 14.952], [11.004, 1.34, 24.197], [10.942, 2.39, 20.269], [11.082, 4.911, 20.458], [2.255, 3.733, 22.181], [4.007, 5.15, 22.662], [2.255, 2.488, 23.769], [9.26, 7.732, 23.772], [4.06, 6.063, 18.878], [7.507, 5.151, 22.662], [9.273, 3.576, 19.934], [4.982, 1.869, 17.219], [9.261, 9.088, 20.034], [8.106, 8.686, 13.908], [3.884, 0.709, 18.614], [9.067, 5.57, 18.889], [9.266, 8.982, 22.19], [10.644, 9.964, 15.303], [2.256, 6.261, 22.382], [11.008, 10.396, 22.675], [2.258, 8.982, 22.189], [2.342, 3.416, 20.109], [9.496, 10.105, 18.312], [11.011, 9.029, 24.151], [4.006, 9.03, 24.145], [9.256, 2.485, 23.767], [4.004, 3.783, 24.137], [3.667, 10.181, 16.78], [11.221, 6.105, 18.747], [11.005, 3.781, 24.142], [5.755, 1.012, 22.378], [2.293, 2.113, 18.513], [9.673, 2.781, 18.066], [7.468, 9.904, 20.565], [4.09, 7.546, 20.335], [5.804, 8.709, 20.041], [5.187, 8.982, 16.732], [5.758, 6.265, 22.374], [5.444, 7.443, 18.11], [7.504, 3.782, 24.133], [4.254, 2.315, 19.985], [4.004, 10.399, 22.671], [9.742, 3.442, 16.035], [4.011, 6.588, 24.19], [10.918, 10.223, 20.559], [9.258, 1.008, 22.383], [10.832, 7.703, 19.954], [4.037, 4.846, 20.58], [3.952, 10.088, 20.468], [4.006, 1.342, 24.193], [10.684, 7.265, 16.923], [2.254, 1.01, 22.384], [5.753, 3.738, 22.178], [7.506, 10.399, 22.67], [5.64, 4.753, 18.496], [7.508, 6.588, 24.189], [2.035, 10.073, 18.662], [9.262, 3.733, 22.181], [9.259, 6.261, 22.378], [10.957, 1.044, 18.715], [5.824, 3.536, 20.061], [5.754, 2.488, 23.763], [5.759, 7.734, 23.768], [11.007, 6.586, 24.194], [11.008, 5.148, 22.666], [6.955, 7.993, 15.86], [2.258, 7.733, 23.773], [7.556, 2.608, 19.978], [7.509, 9.03, 24.142], [2.387, 7.33, 18.493], [5.757, 8.987, 22.186], [7.504, 1.342, 24.191], [2.262, 8.704, 20.097], [6.564, 6.839, 13.9], [6.074, 2.22, 15.153], [9.514, 10.284, 12.33], [10.549, 0.733, 15.71], [11.379, 1.265, 16.664], [3.74, 7.74, 15.706], [1.773, 9.012, 16.554], [3.237, 6.482, 15.811], [8.095, 6.121, 19.707], [10.011, 1.757, 13.002], [9.382, 1.454, 15.339], [7.515, 5.162, 20.53], [8.485, 9.811, 16.102], [6.595, 3.447, 15.093], [6.304, 10.614, 16.1], [5.58, 9.941, 18.524], [7.701, 3.862, 15.768], [7.77, 7.45, 19.752], [0.804, 3.144, 14.814], [2.512, 3.319, 16.553], [6.314, 5.763, 16.594], [3.855, 5.5, 16.516], [2.414, 4.781, 18.66], [7.224, 7.834, 14.522], [11.092, 4.785, 17.013], [1.342, 4.538, 13.164], [5.772, 1.381, 16.219]]}, "run_times": ["melt and quench of 2 cells with the learned potential PET-MAD, 64 runs (171 atoms): 2,069 to 6,524 s each on 4 vCPUs (AMD EPYC, Intel Xeon).", "r²SCAN relaxation, 128 runs (171 atoms): 123 to 849 s each on 16 vCPUs (AMD EPYC, Intel Xeon).", "HSE06 single point, 4 runs (171 atoms): 473 to 707 s each on 16 vCPUs (AMD EPYC)."]}